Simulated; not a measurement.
{"formula": "Ti2V2Pd", "space_group": "I4/mmm", "property": "optical response and colour of a metal", "method": {"name": "r²SCAN", "program": "dft", "known_error": "In our tests on 21 metals, its reflectance near 633 nm missed the measured one by 4 percentage points in the median, but by 19 to 28 in copper, TiN and AuAl₂, and in an earlier test by 38 in VN."}, "notes": ["The spectrum is that of independent particles, without local fields or spin–orbit coupling. The free electrons' damping isn't calculated, but taken as 0.1 eV. The transitions between bands are smeared by 0.1 eV, and their lifetimes, which would smooth peaks and dips, are left out.", "A reflectance is a flat surface's at normal incidence, and the colour is that of its mirror reflection in daylight. They and ε are means over polarisations. The film is free-standing and has that mean ε, and the sunlight is AM1.5G. The sphere is far smaller than the wavelength, and a value for a range is a mean over photon energy. The dip is the lowest clear local minimum from 390 to 750 nm, and its place is only rough.", "The lowest plasmon is taken as the first energy at which ε₁ rises through zero with an ε₂ under 2, or under 5 if that zero is sharp. The strongest peak of energy loss can lie far higher. Over 8 eV ε₁ often grazes zero, so the plasmon can be many eV wide, and another zero could have counted. Its energy hasn't been tested against measurement."], "values": {"unscreened_plasma_energy_of_free_electrons_eV": 4.1, "least_unscreened_plasma_energy_over_polarisations_eV": 2.57, "polarisation_of_plasmon_and_onset": "across c", "lowest_plasmon_eV": 10.95, "interband_onset_eV": null, "reflectance_percent": {"450 nm": 49, "550 nm": 62, "633 nm": 63, "650 nm": 64}, "permittivity_at_633_nm": {"ε1": -6.5, "ε2": 26}, "dip_in_reflectance": {"wavelength_nm": 460, "reflectance_percent": 49}, "interband_ε2": {"0.5 eV": 97, "0.75 eV": 71, "1 eV": 52, "1.25 eV": 41, "1.5 eV": 41, "2 eV": 26, "3 eV": 18, "5 eV": 10}, "plasmonic_quality_−ε1/ε2_at_633_nm": 0.25, "colour_CIELAB": {"L*": 82, "a*": 0, "b*": 11, "C*": 11}, "sunlight_absorbed_by_an_opaque_piece_percent": 36, "daylight_through_a_10_nm_film_percent": 21, "width_of_hyperbolic_range_eV": 0.0, "absorption_of_a_small_sphere_in_water_um2_per_um3": {"400 to 700 nm": 13, "700 to 1350 nm": 3.5}, "mean_interband_ε2_from_800_to_2500_nm": 58}, "structure": {"cell": {"a": 3.076, "c": 15.589}, "sites": [["Ti", "4e", 0, 0, 0.3936], ["V", "4e", 0, 0, 0.2065], ["Pd", "2a", 0, 0, 0]], "relaxed_in": "r²SCAN", "starting_structure": "a guess, made by putting other elements into another crystal's structure, and relaxing or resizing it with learned potentials"}, "ground_state": {"method": "r²SCAN", "program": "dft", "energy_above_hull_meV_per_atom": 0, "magnetic_order": "none"}, "notes_on_the_results": {"notes": ["The free electrons' plasma energy is 4.10 eV (4.7 across c and 2.6 along c). The plasmon is given for light polarised across c, where the crystal conducts best. That polarisation's ε₁ first rises through zero at 2.65 eV, but with an ε₂ of 15 that is too damped to count as a plasmon. The lowest zero that is sharp, or has little loss, is the plasmon at 10.95 eV.", "Up to 8 eV, the mean ε₂ of the transitions between bands has local peaks of 97 at 0.6 eV and 20 at 3.2 eV. For light polarised across c, the ε₂ of the transitions between bands is already over 1 at 0.3 eV, the lowest energy that is looked at, so no onset is given. A clear window, in which it stays under 1 just above the plasmon, is looked for only where the plasmon lies under 5 eV.", "The absorption of a small sphere of it in water has no strong, clear peak between 0.5 and 5 eV, but rises to 46 μm² per μm³ by 5 eV. The sphere's plasmon needs ε₁ near −3.5 and a small ε₂.", "From 0.3 eV, the lowest energy that is looked at, to 0.68 eV, ε₁ is negative for one polarisation and positive for another, and that is the widest of several such stretches. But to count as hyperbolic it has to be larger in size than ε₂ in both, and no such range is 0.05 eV wide. Within that stretch it comes nearest at 0.37 eV, where ε is −51 + 101i across c and 48 + 109i along c."]}, "run_times": {"this_property": ["r²SCAN single point with independent-particle optics (5 atoms, 800 k-points, 49 empty bands, k·p interpolation between the k-points): 18 min on 4 vCPUs (Intel Xeon)."]}}